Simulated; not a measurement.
{"formula": "Fe2Pt", "space_group": "Immm", "property": "Bader charges", "method": {"name": "r²SCAN, with Bader's analysis of the density", "program": "our DFT code", "known_error": "In our tests on over 100 crystals, our DFT code's and VASP's mean charges of an element differed by 0.01 e in the median, and by about 0.3 e at most, in perchlorates, where our DFT code's match a calculation with all the electrons."}, "notes": ["A Bader charge is not an oxidation state: in a salt it's usually smaller, and in an alloy it also counts how the atoms share the space.", "Our own script averages the atoms' charges, and gives any maximum of the density on a bond between two like atoms of a non-metal or metalloid to those atoms.", "Electrons between the atoms, as in an electride, count as an atom's unless the density has a maximum there.", "The values leave out spin–orbit coupling.", "The remaining notes are on the crystal's structure and ground state.", "r²SCAN puts the magnetic metals Cr, Fe and Co too low in energy beside many of their compounds, so one that has been made can seem unstable, most of all where that element is among its competing phases.", "r²SCAN can give a metal moments that are too large, or that the real one lacks, and can choose the wrong order."], "structure": {"cell": {"a": 2.753, "b": 3.356, "c": 8.675}, "sites": [["Fe", "4i", 0, 0, 0.3275], ["Pt", "2a", 0, 0, 0]], "relaxed_in": "r²SCAN", "starting_structure": "a calculated one from the Alexandria database"}, "values": {"mean_charges_e": {"Fe": 0.48, "Pt": -0.96}, "mean_basin_volumes_Å3": {"Fe": 10.9, "Pt": 18.4}}, "ground_state": {"method": "r²SCAN", "program": "our DFT code", "energy_above_hull_meV_per_atom": 32, "magnetic_order": "ferromagnetic"}, "run_times": {"this_property": ["Our DFT code, r²SCAN single point with Bader charges (3 atoms, 5,400 k-points, spin-polarised): 33 s on 16 vCPUs (AMD EPYC)."]}}